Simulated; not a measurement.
{"formula": "Pd5GaP", "space_group": "P4/mmm", "property": "surface energy and work function", "of": {"face": "(1 0 1)", "terminations": ["Pd, with Pd at 0.71 Å and Pd at 0.98 Å beneath it as cut", "Pd, with Pd at 0.28 Å and GaP at 0.98 Å beneath it as cut"]}, "method": {"name": "r²SCAN on a slab", "program": "dft", "known_error": "In our r²SCAN tests, work functions were 0.2 eV too low on average and up to 0.7 (37 faces of 16 crystals), and five elements' mean surface energies within 21% of measurement; compounds' are untested."}, "notes": ["The surface stress is rough: in our test on one face of a metal, it went from 0.8 to 1.9 N/m with the mesh and the thickness.", "The cut breaks 29.5 Pd–Pd (2.76 to 2.84 Å), 13.1 Pd–Ga (2.76 to 2.78 Å) and 6.5 Pd–P (2.41 Å) bonds per nm², for the two new faces together.", "The slab's two sides differ, so its energy and stress are their means, and any pair of numbers is in the order of the terminations.", "The slab is bare and stoichiometric. A learned potential (PET-OMat) chose its cut and starting positions, from which r²SCAN relaxed it, with its middle held. A reconstruction may have been missed, and no other thickness was tried."], "values": {"mean_surface_energy_J_per_m2": 1.48, "work_function_eV": [4.39, 4.55], "mean_tensile_surface_stress_averaged_over_directions_N_per_m": 1.9, "outer_atoms_move_out_from_slab_middle_A": [{"Pd": -0.2}, {"Pd": -0.19}]}, "structure": {"cell": {"a": 3.899, "c": 6.795}, "sites": [["Pd", "1a", 0, 0, 0], ["Pd", "4i", 0, 0.5, 0.291], ["Ga", "1c", 0.5, 0.5, 0], ["P", "1b", 0, 0, 0.5]], "relaxed_in": "r²SCAN", "starting_structure": "a calculated one from the Materials Project", "slab": {"atoms": 28, "thickness_A": 13.5, "surface_cell": {"a": 3.9, "b": 7.83, "gamma": 90.0}}}, "ground_state": {"method": "r²SCAN", "program": "dft", "energy_above_hull_meV_per_atom": 0, "magnetic_order": "none"}, "notes_on_the_results": {"notes": ["Another cut of this face gives 1.47 J/m²."]}, "run_times": {"this_property": ["The learned potential PET-OMat, first guess at the structure, which DFT may not use (7 atoms): 8 s on 4 vCPUs (AMD EPYC).", "The learned potential PET-OMat, screening and relaxations of candidate slabs, 4 runs (at most 112 atoms): from 49 s (1 face) to 3.7 min (13 faces) on 16 vCPUs, summing to 6.4 min.", "r²SCAN relaxation in a fixed cell, 5 runs (cell with vacuum): from 25 s (28 atoms, 49 k-points, 5 steps) to 98 s (56 atoms, 30 k-points, 5 steps) on 16 vCPUs (AMD EPYC), summing to 5.3 min.", "r²SCAN single point, 8 runs: from 13 s (14 atoms, 10×10×10 k-mesh) to 2.0 min (56 atoms, 56 k-points, cell with vacuum) on 16 vCPUs (AMD EPYC), summing to 7.5 min.", "r²SCAN single point, 2 runs (7 atoms): 33 s (1,904 k-points) and 45 s (1,960 k-points) on 4 vCPUs (AMD EPYC).", "Together these used 5.2 vCPU-hours.", "These runs were for 5 cuts of its faces together."]}}